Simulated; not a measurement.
{"formula": "La3FeAlS7", "space_group": "P6_3", "property": "altermagnetism and spin splitting", "method": {"name": "r²SCAN", "program": "dft", "known_error": "Its classing of a given order agreed with a second analysis for all 137 antiferromagnets in our tests, and r²SCAN overstated the largest splitting by 40% in the one metal that we set against photoemission (Yang et al., arXiv:2405.12575)."}, "notes": ["These values belong to the calculated collinear order, which may well not be the real one, and another order would have others.", "A mean splitting is over a k-mesh with points where symmetry allows no splitting, which in our tests made it typically 5% too low, and can hide most of a small one.", "The search can miss an order that alternates from cell to cell, which would be no altermagnet. In our tests on 166 altermagnets that such a search had put below all other sorts of order, a missed one cut that lead by over 25% in a quarter of them, and lay below the altermagnet in two.", "The remaining notes are on the crystal's structure and ground state.", "r²SCAN can choose the wrong magnetic order, or give one to a crystal that really has none."], "caution": "Some of these results are doubtful; see the notes after them.", "values": {"is_altermagnet": true, "largest_spin_moment_within_a_sphere_μB": 3.36, "wave_type": "d", "mean_splitting_in_the_top_1_eV_of_filled_states_eV": 0.012, "mean_splitting_in_the_bottom_1_eV_of_empty_states_eV": 0.006, "largest_splitting_in_those_filled_states_eV": 0.079, "is_clearly_below_other_sorts_of_order": false, "best_other_order_less_best_altermagnet_meV_per_magnetic_atom": 0.1}, "structure": {"cell": {"a": 10.192, "c": 6.09}, "sites": [["La", "6c", 0.1407, 0.3738, 0], ["Fe", "2a", 0, 0, 0.2925], ["Al", "2b", "1/3", "2/3", 0.421], ["S", "2b", "1/3", "2/3", 0.7849], ["S", "6c", 0.0872, 0.2284, 0.5486], ["S", "6c", 0.1014, 0.5815, 0.2765]], "relaxed_in": "r²SCAN", "starting_structure": "a calculated one from the Materials Project"}, "ground_state": {"method": "r²SCAN", "program": "dft", "energy_above_hull_meV_per_atom": 0, "magnetic_order": "antiferromagnetic", "kind_of_order_is_decided_in_this_method": false}, "notes_on_the_results": {"notes": ["In the calculated order, spins are opposed in all of the Fe–Fe pairs at 3.05 Å. The real crystal's pattern can be another.", "It is an altermagnet, of d-wave type. No translation or inversion takes one spin's atoms to the other's, but a twofold screw rotation does. So the two spins' bands are split, with a sign that changes across two surfaces through Γ. Of the orders that were searched, the best that isn't an altermagnet lies within 1 meV per Fe of it, which is too close to rank. That compares the best order of each sort on the structure and k-points of the search's rougher runs, and so leaves out what each gains by relaxing. Some planes of its magnetic atoms lie 8.8 Å apart, and with the spins reversed in every other period across those it would be no altermagnet. With no atom moved, that order lies within 1 meV per Fe of it, which is too close to rank. The energy that is given for the best other order counts that one too.", "The splittings leave out spin–orbit coupling, and are between each band and the same band of the other spin at its k-point. The largest splitting found in the top 1 eV of the filled states is 0.079 eV, between −1.01 and −0.93 eV from the valence top, at a point near k = (0.33, 0.18, 0.29). Bands are paired in order of energy, which understates a splitting where they cross. Here k is in the reciprocal axes of the conventional cell.", "The remaining notes are on the crystal's structure and ground state.", "The magnetic order is undecided, since the states that were compared may fill their orbitals differently.", "A distortion to a lower symmetry strains the crystal by up to 0.6% and shifts atoms by up to 0.04 Å, which is averaged out in the structure that is given.", "Without a U, the gap in r²SCAN of a compound with moments on an open d shell can be several times too narrow."]}, "run_times": {"this_property": ["r²SCAN single point, 2 runs (spin-polarised): 73 s (24 atoms, 48 k-points) and 2.8 min (48 atoms, 24 k-points) on 16 vCPUs (AMD EPYC)."]}}